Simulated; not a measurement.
{"formula": "Mg6RhIr", "space_group": "Pmm2", "property": "relaxed structure and formation energy", "method": {"name": "r²SCAN", "program": "dft", "known_error": "On alloys and other crystals with few anions or none in our tests, it missed measured formation enthalpies by 0.05 eV per atom and volumes by 1.5% on average. Its competing phases and elements may have used any of our builds. Put on one zero, their energies agreed within 0.13 meV per atom in nine of ten, but about one magnetic run in fifty ended in another state."}, "notes": ["A learned potential took the relaxation's first steps, and DFT finished it. No distortion of lower symmetry was looked for, except any that an order of spins or orbitals brings, so the crystal may be unstable against one.", "The values with spin–orbit coupling rest on a further run, with no atom moved. All the others leave it out.", "The hull is built from a list of measured and predicted phases of these elements, in the same method. Most of those were relaxed by a learned potential and then loosely by DFT, which in a few left the potential's cell as it was.", "In our tests the cohesive energies of 22 transition metals missed by 0.4 eV per atom on average, and a compound carries its elements' errors in proportion.", "The states at the Fermi level are averaged over about 0.1 eV.", "A label such as Mg1 counts that element's sites, in the structure's order.", "The formation energy is relative to hcp Mg, fcc Rh and fcc Ir.", "Our list of phases has no other structure of this formula, so none was compared."], "values": {"formation_energy_eV_per_atom": -0.308, "energy_above_hull_meV_per_atom": 39, "cohesive_energy_eV_per_atom": 3.16, "band_gap_eV": 0.0, "states_at_fermi_level_per_eV_per_atom": 0.39, "unenhanced_sommerfeld_coefficient_mJ_per_K2_per_mol_of_atoms": 0.92, "density_g_per_cm3": 5.33, "volume_Å3_per_atom": 17.17, "magnetic_order": "none", "formation_energy_with_spin_orbit_eV_per_atom": -0.3, "band_gap_with_spin_orbit_eV": 0.0, "states_at_fermi_level_with_spin_orbit_per_eV_per_atom": 0.39, "dimensions_of_bonding": 3, "is_polar": true, "nearest_neighbours_Å": {"Mg–Mg": 2.77, "Mg–Ir": 2.81, "Mg–Rh": 2.83}, "neighbours": {"Mg1": "8 Mg (2 at 2.77, 4 at 2.91 and 2 at 3.11 Å), 2 Ir at 2.81 Å and 2 Rh at 2.92 Å [anticuboctahedron]", "Mg2": "8 Mg (2 at 2.79, 4 at 2.91 and 2 at 3.10 Å), 2 Rh at 2.83 Å and 2 Ir at 2.92 Å [anticuboctahedron]", "Mg3": "8 Mg at 2.77 to 3.11 Å, 2 Ir at 2.84 Å and 2 Rh at 2.86 and 3.01 Å [anticuboctahedron]", "Mg4": "8 Mg at 2.79 to 3.10 Å, 2 Rh at 2.85 Å and 2 Ir at 2.87 and 2.98 Å [anticuboctahedron]", "Rh": "12 Mg at 2.83 to 3.01 Å [anticuboctahedron]", "Ir": "12 Mg at 2.81 to 2.98 Å [anticuboctahedron]"}, "lowest_mixture_of_other_formulas": [{"formula": "Mg3Ir", "space_group": "P6_3cm", "share_of_atoms": 0.5, "formation_energy_eV_per_atom": -0.35, "structure_is_from": "the Materials Project"}, {"formula": "Mg2Rh", "space_group": "I4/mmm", "share_of_atoms": 0.287, "formation_energy_eV_per_atom": -0.429, "structure_is_from": "the Materials Project"}, {"formula": "Mg44Rh7", "space_group": "F-43m", "share_of_atoms": 0.212, "formation_energy_eV_per_atom": -0.228, "structure_is_from": "the Materials Project"}], "energy_above_that_mixture_meV_per_atom": 39}, "structure": {"cell": {"a": 4.635, "b": 5.813, "c": 5.099}, "sites": [["Mg", "1a", 0, 0, 0], ["Mg", "1d", 0.5, 0.5, 0.2645], ["Mg", "2g", 0, 0.2502, 0.4616], ["Mg", "2h", 0.5, 0.2469, 0.7986], ["Rh", "1b", 0, 0.5, 0.9454], ["Ir", "1c", 0.5, 0, 0.3109]], "relaxed_in": "r²SCAN", "before_relaxation": {"source": "a calculated one from the Open Quantum Materials Database", "space_group": "Pmm2", "cell": {"a": 4.67, "b": 5.812, "c": 5.145}, "sites": [["Mg", "1a", 0, 0, 0], ["Mg", "1d", 0.5, 0.5, 0.2625], ["Mg", "2g", 0, 0.2508, 0.4626], ["Mg", "2h", 0.5, 0.2471, 0.7964], ["Rh", "1b", 0, 0.5, 0.9462], ["Ir", "1c", 0.5, 0, 0.3101]]}}, "notes_on_the_results": {"notes": ["No lower state came from starting with parallel or opposed spins."]}, "run_times": {"relaxation_and_ground_state": ["The learned potential PET-MAD, first guess at the structure, which DFT may not use (8 atoms): 22 s on 4 vCPUs (Intel Xeon).", "r²SCAN single point, 7 runs (8 atoms): from 9 s (250 k-points, light settings) to 27 s (672 k-points) on 4 vCPUs, summing to 2.0 min.", "r²SCAN single point, 4 runs (16 atoms, spin-polarised, light settings): from 11 s (5×5×5 k-mesh) to 15 s (120 k-points) on 16 vCPUs (AMD EPYC), summing to 53 s.", "r²SCAN relaxation, 2 runs (8 atoms): 6 s (300 k-points, 5 steps) and 11 s (672 k-points, 4 steps) on 16 vCPUs (AMD EPYC).", "r²SCAN single point with band energies (8 atoms, 336 k-points, bands at 270 k-points): 12 s on 16 vCPUs (AMD EPYC).", "r²SCAN single point with density of states (8 atoms, 180 k-points, 1,440-point k-mesh for the density of states): 9 s on 16 vCPUs (AMD EPYC).", "r²SCAN+SOC single point with density of states (8 atoms, 180 k-points, 1,440-point k-mesh for the density of states): 27 s on 16 vCPUs (AMD EPYC).", "Together these used 41 vCPU-minutes."]}}